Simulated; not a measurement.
{"formula": "Ca4TiN4", "space_group": "P-1", "property": "point defect", "of": {"defect": "Nb on Ti's site"}, "method": {"name": "HSE06 supercell at one k-point, with the atoms held where r²SCAN left them after a search in PBEsol, and corrected for its size", "program": "VASP 6.6.1, with our DFT code for the band gap and the permittivities, and pydefect 0.10.1 for the correction", "known_error": "Twenty donors' levels were 0.13 eV from measured ones on average, but the eight deeper than 0.1 eV were 0.3 off and the worst 1.2."}, "notes": ["Charges from +1 to −1 were calculated, in a supercell of 54 atoms whose images lie 9.8 Å apart. There, at one mean-value k-point, away from Γ, VASP relaxed ten defect structures with PBEsol, and then, with r²SCAN, the best at each charge that the defect held. A relaxation stops, often at its first step in the second functional, once it is predicted to gain under 4 meV more in the first or 8 meV in the second, and that gain is counted. One that runs out of steps may have up to 50 meV left. The size correction (after Kumagai and Oba) uses a static permittivity of 14.0 to 18.1 by axis.", "Only the nearest neighbours are listed, so longer bonds may be left out.", "The remaining notes are on the crystal's structure and ground state.", "The gap in r²SCAN is typically 20 to 30% too narrow, by our tests."], "caution": "Some of these results are doubtful; see the notes after them.", "values": {"host_band_gap_eV": 2.48, "stable_charges": [1, 0], "transition_levels": [{"charges": "+1/0", "above_valence_band_eV": null, "below_conduction_band_eV": null}]}, "structure": {"cell": {"a": 5.972, "b": 6.009, "c": 8.957, "alpha": 71.69, "beta": 79.55, "gamma": 67.97}, "sites": [["Ca", "2i", 0.2287, 0.4204, 0.3231], ["Ca", "2i", 0.2358, 0.9543, 0.1063], ["Ca", "2i", 0.2611, 0.7703, 0.5189], ["Ca", "2i", 0.2706, 0.5191, 0.9274], ["Ti", "2i", 0.284, 0.1523, 0.7435], ["N", "2i", 0.0294, 0.2916, 0.8898], ["N", "2i", 0.1186, 0.1674, 0.5718], ["N", "2i", 0.482, 0.3649, 0.696], ["N", "2i", 0.487, 0.824, 0.8639]], "relaxed_in": "r²SCAN", "starting_structure": "a measured one from the Crystallography Open Database"}, "ground_state": {"method": "r²SCAN", "program": "our DFT code", "energy_above_hull_meV_per_atom": 0, "magnetic_order": "none"}, "notes_on_the_results": {"notes": ["VASP then ran HSE06 on two of the defect's structures and on the perfect cell, with the atoms held. Those are the states that were stable in r²SCAN or might become so, with any other spin that lay lowest in PBEsol but that neither of the two could hold, and the hybrid hasn't tested any other charge. The valence-band top is the perfect cell's highest level, moved by r²SCAN's step from its k-point to the true top, and the gap of 2.5 eV is HSE06's by our DFT code.", "A carrier that is widely spread in r²SCAN isn't shown to be localised in the hybrid. In so small a cell its exchange with itself and the size correction then make its level too deep, so that isn't settled.", "As the Fermi level rises through the gap, the defect's charge goes from +1 to 0. (+1/0) isn't settled, and came out 2.40 eV above the valence-band top and 0.09 eV below the conduction-band bottom. No negative state was found to be stable in the gap.", "Counting from the valence-band top, the study from r²SCAN's energies, in the same gap, has (+1/0) not settled.", "At a charge of +1, it has 4 N at 1.97 Å, where Ti had 4 N at 1.93 to 1.97 Å. At a charge of 0, with one unpaired electron and 56% of the atoms' spin on four Ca, it has 4 N at 1.95 to 1.99 Å, where Ti had 4 N at 1.93 to 1.97 Å.", "At a charge of 0 the structure wasn't relaxed in the hybrid, and may spread the electron too far in so polar a crystal, so its level may be deeper.", "Where Nb has a partly filled d or f shell, its levels are less sure, since its structures and spins come from semilocal functionals, and a hybrid too can misplace such a shell. At a charge of −1 the extra electrons spread widely from each of the search's usual starting structures that settled in PBEsol, whose conduction band lies too low. So four distorted starting structures were relaxed again at a k-point where that band lies 0.13 eV higher. None gave a settled structure with those electrons localised in the gap. A DX centre isn't ruled out.", "HSE06 often makes so wide a gap too narrow, by a few tenths of an eV or, in the widest, by over 2 eV, so levels may lie further from one edge or both than is given, and one just inside the true gap may be missed."]}, "run_times": {"this_property": ["Our DFT code, r²SCAN single point (18 atoms, 32 k-points): 10 s on 4 vCPUs (AMD EPYC).", "Our DFT code, HSE06 single point (18 atoms, 32 k-points): 2.0 min on 16 vCPUs (AMD EPYC).", "Our DFT code, r²SCAN single point with band energies (18 atoms, 75 k-points, bands at 4 k-points): 7 s on 16 vCPUs (AMD EPYC).", "Our DFT code, r²SCAN DFPT Γ-point phonons, permittivity and Born charges with their ground state (18 atoms, 60 k-points, further k-points of its own for the field's response): 84 s on 16 vCPUs (AMD EPYC).", "pydefect, finite-size charge corrections, 14 runs: 1 to 3 s each on 4 vCPUs, summing to 30 s.", "Its runs, timed or not, include those on the perfect crystal, and the semilocal search for the defect's structures."]}}